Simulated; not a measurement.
{"material": "amorphous Al₅₅Si₃₀La₁₅ oxynitride with 26% N", "nominal_atomic_percent": {"Al": 22.36, "La": 6.1, "N": 15.43, "O": 43.92, "Si": 12.19}, "how_its_cells_were_made": "The learned potential PET-MAD-S 1.6 cooled 6 melts of about 98 atoms (starting temperature 3700 to 4200 K) at 82 to 92 K/ps, with its pressure corrected to DFT's, to 45% of their starting temperature, and then to 300 K in a few ps. VASP, in r²SCAN+rVV10 without spin, then relaxed each glass's atoms and volume at 0 K. Springs kept the hot anions from pairing. So fast a quench leaves more disorder than a real glass has, and the composition may really crystallise or unmix.", "cell": "Number 6 of 6. One cell's values scatter about the glass's.", "atoms_in_the_cell": {"Al": 21, "La": 6, "N": 15, "O": 42, "Si": 12}, "structure": {"method": "A learned potential's quench, last relaxed in r²SCAN+rVV10 by our DFT code.", "cubic_cell_side_angstrom": 10.689, "positions_angstrom": {"Al": [[10.57, 3.23, 9.97], [7.16, 0.37, 8.9], [4.44, 5.9, 9.67], [2.9, 8.35, 0.03], [1.37, 8.19, 6.56], [5.64, 3.75, 5.11], [4.27, 6.74, 1.98], [10.3, 4.61, 7.21], [6.56, 1.72, 6.82], [8.82, 5.92, 0.44], [6.22, 8.49, 8.07], [6.31, 9.22, 3.11], [3.62, 5.79, 5.01], [7.19, 0.99, 1.14], [5.66, 2.93, 9.84], [10.18, 1.73, 2.01], [3.66, 7.97, 7.74], [9.63, 8.52, 1.79], [9.4, 6.23, 5.36], [8.06, 9.64, 6.13], [9.1, 7.4, 8.21]], "La": [[2.54, 9.92, 2.77], [1.28, 5.46, 1.3], [10.56, 1.2, 6.86], [3.91, 0.39, 8.49], [6.73, 5.33, 7.6], [4.45, 3.46, 2.01]], "N": [[6.05, 1.78, 8.53], [6.15, 10.2, 1.59], [10.57, 1.69, 0.26], [4.88, 9.11, 6.91], [10.43, 10.57, 8.82], [0.51, 3.29, 2.92], [7.84, 8.32, 7.31], [3.58, 5.5, 3.23], [6.07, 9.69, 9.45], [10.41, 4.71, 5.38], [2.78, 6.92, 6.45], [2.21, 9.36, 7.85], [3.52, 4.82, 8.4], [8.39, 1.52, 2.37], [2.45, 2.36, 7.66]], "O": [[9.9, 4.55, 0.19], [2.72, 7.77, 1.72], [10.54, 7.6, 5.39], [5.24, 5.37, 5.62], [1.25, 8.88, 10.4], [9.62, 9.85, 0.73], [2.97, 1.8, 2.77], [0.12, 8.87, 3.04], [3.77, 9.94, 0.14], [6.39, 3.09, 3.64], [8.0, 6.43, 4.37], [6.8, 9.61, 4.86], [5.9, 4.67, 9.66], [8.75, 4.15, 3.18], [9.14, 2.39, 4.74], [8.42, 6.65, 9.6], [4.15, 2.86, 5.23], [5.31, 7.0, 8.38], [8.05, 8.37, 2.66], [5.81, 7.41, 3.05], [10.04, 3.16, 8.2], [2.48, 4.53, 5.94], [9.05, 5.91, 7.13], [3.88, 2.63, 10.02], [10.07, 6.9, 1.29], [1.46, 9.43, 5.16], [3.88, 5.46, 0.65], [5.36, 0.79, 5.95], [7.88, 0.48, 7.14], [1.68, 2.08, 5.15], [0.08, 8.03, 8.01], [6.87, 3.32, 6.26], [8.17, 0.79, 10.23], [0.92, 5.45, 7.93], [6.15, 2.37, 0.74], [7.5, 5.93, 1.63], [3.17, 7.27, 9.38], [9.58, 10.02, 5.31], [1.59, 3.77, 10.06], [5.01, 7.81, 0.57], [4.51, 9.66, 4.05], [0.66, 0.76, 3.08]], "Si": [[2.8, 2.9, 6.08], [10.03, 3.73, 4.13], [2.4, 5.49, 7.34], [10.67, 9.05, 4.61], [9.81, 0.34, 10.34], [2.82, 3.41, 9.03], [1.56, 2.08, 3.49], [5.24, 9.93, 5.5], [5.4, 9.4, 0.3], [0.85, 9.27, 8.88], [7.99, 2.71, 3.45], [7.39, 6.85, 2.93]]}}, "density": {"method": "The volume that VASP's r²SCAN+rVV10 gave after the learned potential's quench.", "known_error": "It was 4% from the measured density (root mean square) in 45 oxide glasses and dense films.", "g_per_cm3": 3.56}, "thermal_conductivity": {"method": "Calculated by the harmonic theory of Allen and Feldman, in r²SCAN+rVV10 without spin, by our plane-wave PAW DFT code. That relaxed the cell's atoms again at its volume, to 0.003 eV/Å, and found its force constants by perturbation theory, at 500 eV and Γ. They were interpolated to 4×4×4 wavevectors, with the long-ranged forces of the Born charges. A mode's diffusivity sums its couplings to the others by the heat flux, and we gave that sum's delta function a Gaussian's standard deviation of 1.5 meV, which is four spacings of the lower half of the modes. The modes have Bose–Einstein statistics, and the structure is frozen at every temperature. Anharmonicity, the long free paths of sound waves, any electrons' heat and a film's interfaces are left out.", "known_error": "It usually reads low, and it failed its check on films. For about 55 bulk oxide glasses at room temperature, it gave a median 0.8 of the measured value, and 0.65 to 1.1 for eight in ten. About a quarter of those were measured as diffusivities, which we multiplied by our own heat capacities. For 19 oxide and nitride films the median was 0.8 too, but that range was 0.5 to 1.6, and it predicted the changes between one laboratory's films no better than assuming none. In–Zn and In–Ga–Zn oxides read 0.45 to 0.75, and no oxide of Hf or Zr could be checked. Other temperatures are nearly unchecked, and the cold values can be much lower still, as Si₃N₄'s was at 100 K.", "at_300_k_w_per_m_k": 0.941, "along_x_y_and_z_at_300_k_w_per_m_k": [0.849, 0.874, 1.1], "by_temperature_w_per_m_k": {"100 K": 0.406, "150 K": 0.605, "200 K": 0.753, "250 K": 0.862, "300 K": 0.941, "400 K": 1.05, "500 K": 1.11, "600 K": 1.14}}, "dielectric_response": {"method": "Perturbation theory in r²SCAN+rVV10 by our DFT code, on a shifted 2×2×2 mesh, with the ions' part from the harmonic modes at Γ. One soft mode can dominate that part in a cell.", "known_error": "These weren't themselves checked against measurements. In 356 oxide cells both constants were a median 2% above those of a method in VASP, whose static constant erred by about 25% against measured oxides. That one was 1.6 to 1.8 times too high for five of nine films with much La or Zr, and only 0.4 to 0.6 of the four highest measured constants, those of Nb₂O₅, SrTa₂O₆, LaLuO₃ and a bismuth borate.", "electronic_dielectric_constant": 3.26, "static_dielectric_constant": 9.94, "mean_born_charges_e": {"Al": 2.68, "La": 3.97, "N": -2.26, "O": -1.96, "Si": 3.0}}, "run_times": ["r²SCAN+rVV10 relaxation, perturbation theory with a field and Allen–Feldman sums in our DFT code (96 atoms): 711 s on 16 vCPUs (AMD EPYC)."]}